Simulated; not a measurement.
{"film": "amorphous In–Ga–Zn oxide (In:Ga:Zn = 5:1:3)", "defect": "one added H", "method": "Plane-wave PAW DFT in VASP 6.6.1, with the potentials In_d, Ga_d_GW, Zn, O and H, at 450 eV, in a periodic amorphous cell of about 72 metal atoms, made self-consistent at the one k-point (¼, ¼, ¼). Each run begins with a rough one in PBEsol, which in a charged cell gives a BRMIX warning, as it starts from neutral atoms. Every run is a single point at a structure that r²SCAN relaxed in our DFT code, in a cell that a learned potential had quenched. A defect's structure is a minimum from a search about one site. It needn't be the lowest there, nor its charge the stable one. The cell has one defect for about 100 O, and a uniform background cancels any charge. Its O are matched to the perfect film's by the least movement, which also names any vacant site, and a distance from the defect is from the nearest of that site and its H. r²SCAN and LAK are meta-GGAs, and HSE06 is a screened hybrid. A shift is a core electron's binding energy, as XPS sees it, less its element's mean in the perfect cell. An initial-state shift has no hole, and is that of the depth of r²SCAN's 1s level, for the metals too. A shift with the hole comes from the cost in total energy of taking an electron from one atom's O 1s, In 3d, Ga 2p or Zn 2p shell and out of the cell, while the valence electrons relax, without spin, and the atoms and the other core electrons are held. That cost less the 1s level's depth is set against its mean over eight O, or two atoms of that metal, drawn at random from the perfect cell, and the difference is added to the initial-state shift. A defect's cell is aligned with the perfect one on the levels of the half of the atoms that lie furthest from the defect. The atoms described are any hydroxyl's O, the nearest metal to any H on metal and, where electrons are trapped, the nearby metal or pair of metals whose spheres gain most s electrons in r²SCAN. Beside an H, those must also match the metals that hold the electrons in our DFT code. If that leaves no O or no metal, the most changed one is added, which is that within 4 Å whose 1s level the defect moves most, up or down. In, Ga and Zn count as bonded to O within 2.65, 2.35 and 2.5 Å, and to H within 2.45, 2.2 and 2.25, and H to O within 1.3.", "film's_making": "The film is modelled by 6 cubic, periodic and stoichiometric cells of 168 atoms, with no surface and no hydrogen of their own. A learned potential cooled each from a melt, at 10 K/ps from 1,900 to 700 K, at no pressure. 2 more of this film's cells were dropped for beginning to crystallise. r²SCAN relaxed the cells to zero pressure, though a cube keeps a shear stress of about 1 GPa, and aged them: it put a vacancy (neutral, and +2) or a proton at each O, or a hydride beside each metal atom, relaxed, undid that and relaxed again, and kept any form that was over 0.04 eV lower with no O–O or metal–metal bond. A wider search can still find lower ones. A sputtered or ALD film isn't made so, and its structure may differ.", "known_errors": "An initial-state shift can have the wrong sign beside a defect: in our first 450 or so defects, r²SCAN's hole added 0.4 to 1.0 eV at a hydroxyl, and took 0.3 to 1.0 eV from a metal with trapped electrons, 0.2 ± 0.1 from a hydride's metal and 0.1 ± 0.2 from an O beside a vacancy. Beside a charged defect that was alone, with no free carriers, the shifts would be roughly 0.2 eV higher for each positive charge and lower for each negative one, which can be 100% of them, and that isn't added. The few drawn atoms leave the zero of the shifts with a hole unsure by about 0.04 eV, or 8% of a shift of 0.5 eV. In five defects' cells, a cutoff of 600 eV or four k-points moved r²SCAN's shifts by at most 0.01 eV, or 2% of their mean size. Between gases, such shifts were within about 5% of those of PySCF with all electrons, though each metal had only two or three gases. No larger cell was tried, and no second code has repeated a film.", "lab_check": "Against hydroxyls' measured O 1s shifts in eight crystalline hydroxides and oxyhydroxides, r²SCAN's were 14% (0.16 eV) off on average, mostly too small, which passes our bar of 25%. LAK's and HSE06's were 12% off. In amorphous InGaZnO₄, ZnGa₂O₄ and ZnAl₂O₄, seven separations of O 1s from a metal's line, less the same in that metal's own oxide, were 92% (0.23 eV) off in r²SCAN, which misses that bar, though the sources themselves scatter by 0.1 to 0.3 eV. The shifts of metal–metal bonds in GaSe and InSe had the right sign and were 33% too small, but are too few for a test. No shift at a vacancy or a hydride was checked.", "series": "XPS shifts: added H atoms in amorphous In–Ga–Zn oxide (In:Ga:Zn = 5:1:3)", "cell": {"name": "cell 1, site 108", "atoms_with_no_defect": "In40 Ga8 Zn24 O96", "side_Å": 12.89, "film's_density_g/cm³": 6.31}, "charge": "−1", "hydrogen_is": "a hydroxyl", "atoms_within_4_Å_of_the_defect_or_described_below,_by_their_numbers_in_this_cell,_xyz_in_Å": "H 168: 0.00 0.00 0.00; O 104: 0.24 0.65 0.70; O 134: -0.56 -0.55 -1.60; Zn 64: -0.02 2.12 -0.79; O 154: -0.10 -2.32 0.59; O 144: 1.68 1.45 -1.35; Zn 62: 2.38 0.91 0.59; Zn 50: -1.07 1.09 2.16; In 0: -1.85 -1.92 -0.64; O 108: 2.67 -1.15 0.40; Ga 41: 1.55 -2.52 -0.32; In 31: 1.33 -0.26 -2.70; Ga 40: -0.33 -1.94 2.38; O 97: -1.79 2.08 -1.48; O 101: -1.55 -0.67 2.85; In 37: -1.95 0.44 -2.87; O 90: 1.41 -2.40 -2.12; O 157: -2.88 1.64 1.41; O 91: -0.08 1.27 -3.60; O 79: -3.56 -1.27 0.59; In 39: 0.56 3.13 2.23; Ga 42: -3.18 2.27 -0.38; O 72: 0.36 3.96 0.05", "about_this_form": ["A wider search in r²SCAN has since found a lower form at this site and charge.", "In r²SCAN this form's highest filled level lies over the conduction edge or within 0.3 eV of it, so in a larger cell the band may take its electrons.", "Its H is bonded as at charge +1, and metals nearby trap the two further electrons. Except in Ga-rich films with no In, such forms nearly always lie over their site's form at +1 in HSE06, even with the Fermi level at the conduction edge."], "atoms": [{"line": "O 1s of atom 104", "is": "a hydroxyl's O", "neighbours_(and_how_many_O_each_metal_has)": "Zn at 2.00 Å (3 O), Zn at 2.11 Å (4 O), Zn at 2.16 Å (5 O); H at 0.991 Å", "from_the_defect_Å": 0.99, "in_the_perfect_film": "Zn at 1.84 Å (3 O), Zn at 2.03 Å (4 O), Zn at 2.21 Å (5 O), In at 2.21 Å (6 O)", "moved_from_there_Å": 1.1, "initial-state_shift_in_r²SCAN_eV": 0.45, "of_which_the_change_from_the_perfect_film_eV": 0.35, "shift_with_the_hole_eV": {"r²SCAN": 0.94, "LAK": 1.01, "HSE06": 0.89}}, {"line": "In 3d of atom 39", "is": "a metal with a share of the trapped electrons", "neighbours": "O at 2.15, 2.19, 2.23 and 2.34 Å; nearest metal Zn at 2.61 Å", "from_the_defect_Å": 3.88, "in_the_perfect_film": "O at 2.13, 2.15, 2.16, 2.20, 2.21 and 2.37 Å; nearest metal Zn at 3.22 Å", "moved_from_there_Å": 0.65, "s_electrons_gained_in_r²SCAN": 0.15, "initial-state_shift_in_r²SCAN_eV": 0.45, "of_which_the_change_from_the_perfect_film_eV": 0.46, "shift_with_the_hole_eV": {"r²SCAN": -0.23, "LAK": -0.25, "HSE06": -0.33}}], "other_atoms_within_4_Å": {"columns": "the atom (and its neighbours), its distance from the defect in Å, its initial-state shift in r²SCAN, and the change in that from the perfect film, in eV", "rows": ["O 134 (In3) 1.78 -0.64 0.16", "Zn 64 (4 O) 2.26 0.32 0.32", "O 154 (InGa2) 2.40 0.55 0.02", "O 144 (In2Zn2) 2.60 -0.20 -0.02", "Zn 62 (5 O) 2.62 0.01 -0.02", "Zn 50 (3 O) 2.64 0.81 -0.15", "In 0 (6 O) 2.74 0.13 0.03", "O 108 (In2GaZn) 2.93 0.59 -0.02", "Ga 41 (4 O) 2.98 0.28 0.08", "In 31 (6 O) 3.02 0.14 0.29", "Ga 40 (4 O) 3.09 0.39 0.08", "O 97 (InGaZn) 3.12 0.12 -0.01", "O 101 (GaZn2) 3.32 0.60 -0.09", "In 37 (6 O) 3.50 -0.63 0.01", "O 90 (InGaZn) 3.51 0.07 0.07", "O 157 (In2GaZn) 3.61 0.91 -0.26", "O 91 (In4) 3.82 -0.19 0.01", "O 79 (In4) 3.83 0.45 0.04", "Ga 42 (4 O) 3.93 0.24 -0.13", "O 72 (In2GaZn) 3.98 0.81 0.35"]}, "initial-state_shifts_in_r²SCAN_of_the_cell's_95_O_other_than_a_hydroxyl's": {"mean_change_from_the_perfect_film_of_the_11_within_4_Å_eV": 0.02, "greatest_eV": {"here": 0.91, "at_the_same_sites_in_the_perfect_film": 1.18}, "number_over_+0.8_eV": {"here": 2, "at_the_same_sites_in_the_perfect_film": 2}}, "rough_addition_to_the_shifts_beside_the_defect_if_it_were_alone,_with_no_background_or_free_carriers,_as_a_point_charge_in_the_film's_calculated_static_permittivity_eV": -0.18, "mean_seconds_for_one_hole_on_16_vCPUs,_with_the_last_two_starting_from_r²SCAN's_orbitals": {"the start in PBEsol": 154, "r²SCAN": 270, "LAK": 338, "HSE06": 2038}, "run_times": ["r²SCAN ground state, with core levels and field gradients, in VASP, 2 runs (168 to 169 atoms): 422 to 720 s each on 16 vCPUs (AMD EPYC, Intel Xeon).", "single points with a core hole in r²SCAN, then LAK, then HSE06, in VASP, 2 runs (169 atoms): 2,699 to 2,906 s each on 16 vCPUs (AMD EPYC).", "LAK ground state, with core levels and field gradients, in VASP (169 atoms): 809 s on 16 vCPUs (Intel Xeon).", "HSE06 ground state, with core levels and field gradients, in VASP (169 atoms): 3,294 s on 16 vCPUs (AMD EPYC)."]}